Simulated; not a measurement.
{"formula": "SrCu2Sb2", "space_group": "C2/m", "property": "optical response and colour of a metal", "method": {"name": "r²SCAN", "program": "dft", "known_error": "In our tests on 21 metals, its reflectance near 633 nm missed the measured one by 4 percentage points in the median, but by 19 to 28 in copper, TiN and AuAl₂, and in an earlier test by 38 in VN."}, "notes": ["The spectrum is that of independent particles, without local fields or spin–orbit coupling. The free electrons' damping isn't calculated, but taken as 0.1 eV. The transitions between bands are smeared by 0.1 eV, and their lifetimes, which would smooth peaks and dips, are left out.", "A reflectance is a flat surface's at normal incidence, and the colour is that of its mirror reflection in daylight. They and ε are means over polarisations. The film is free-standing and has that mean ε, and the sunlight is AM1.5G. The sphere is far smaller than the wavelength, and a value for a range is a mean over photon energy.", "r²SCAN puts the filled d bands of Cu too high, so any transitions from them begin too low, in a true metal by some tenths of an eV.", "The lowest plasmon is taken as the first energy at which ε₁ rises through zero with an ε₂ under 2, or under 5 if that zero is sharp. The strongest peak of energy loss can lie far higher. Over 8 eV ε₁ often grazes zero, so the plasmon can be many eV wide, and another zero could have counted. Its energy hasn't been tested against measurement."], "caution": "The crystal's structure or ground state is in some doubt; see the notes after the results.", "structure": {"cell": {"a": 6.507, "b": 6.418, "c": 6.235, "beta": 119.33}, "sites": [["Sr", "2a", 0, 0, 0], ["Cu", "4h", 0, 0.1947, 0.5], ["Sb", "4i", 0.4115, 0, 0.7276]], "relaxed_in": "r²SCAN", "starting_structure": "a calculated one from the Alexandria database"}, "values": {"unscreened_plasma_energy_of_free_electrons_eV": 2.07, "least_unscreened_plasma_energy_over_polarisations_eV": 1.36, "polarisation_of_plasmon_and_onset": "in the direction in which the crystal conducts best", "lowest_plasmon_eV": 13.09, "interband_onset_eV": null, "reflectance_percent": {"450 nm": 49, "550 nm": 52, "633 nm": 51, "650 nm": 51}, "permittivity_at_633_nm": {"ε1": 8.6, "ε2": 20}, "interband_ε2": {"0.5 eV": 22, "0.75 eV": 20, "1 eV": 19, "1.25 eV": 19, "1.5 eV": 19, "2 eV": 20, "3 eV": 13, "5 eV": 7.7}, "colour_CIELAB": {"L*": 77, "a*": -2, "b*": 3, "C*": 4}, "sunlight_absorbed_by_an_opaque_piece_percent": 49, "daylight_through_a_10_nm_film_percent": 23, "width_of_hyperbolic_range_eV": 0.0, "absorption_of_a_small_sphere_in_water_um2_per_um3": {"400 to 700 nm": 13, "700 to 1350 nm": 3.2}, "mean_interband_ε2_from_800_to_2500_nm": 20}, "ground_state": {"method": "r²SCAN", "program": "dft", "energy_above_hull_meV_per_atom": 7, "magnetic_order": "none"}, "notes_on_the_results": {"notes": ["The free electrons' plasma energy is 2.07 eV (3.0 at 8° from c, 1.4 along b and 1.4 nearly perpendicular to the bc plane). The plasmon is given for light polarised in the direction in which the crystal conducts best. That polarisation's ε₁ first rises through zero at 0.30 eV, but with an ε₂ of 77 that is too damped to count as a plasmon. The lowest zero that is sharp, or has little loss, is the plasmon at 13.09 eV.", "Up to 8 eV, the mean ε₂ of the transitions between bands has a local peak of 22 at 0.5 eV. For light polarised in the direction in which the crystal conducts best, the ε₂ of the transitions between bands is already over 1 at 0.3 eV, the lowest energy that is looked at, so no onset is given. A clear window, in which it stays under 1 just above the plasmon, is looked for only where the plasmon lies under 5 eV.", "At 633 nm, by axis, ε is −3.5 + 22i at 7° from c, 14 + 22i nearly perpendicular to the bc plane and 16 + 16i along b. Depending on the polarisation, the reflectance runs from 46 to 58%, a contrast of 13 points by the unrounded values.", "The absorption of a small sphere of it in water has no strong, clear peak between 0.5 and 5 eV, but rises to 69 μm² per μm³ by 5 eV. The sphere's plasmon needs ε₁ near −3.5 and a small ε₂.", "From 1.17 eV to 4.03 eV, ε₁ is negative for one polarisation and positive for another. But to count as hyperbolic it has to be larger in size than ε₂ in both, and no such range is 0.05 eV wide. Within that stretch it comes nearest at 2.47 eV, where ε is −7.0 + 14i at 18° from c and 8.1 + 17i along b.", "The remaining notes are on the crystal's structure and ground state.", "The crystal lies 7 meV per atom above another structure of this formula, one from the Materials Project in space group P4/nmm."]}, "run_times": {"this_property": ["r²SCAN single point with independent-particle optics (5 atoms, 512 k-points, 78 bands, k·p interpolation between the k-points): 1.8 min on 4 vCPUs (Intel Xeon)."]}}